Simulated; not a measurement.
{"material": "amorphous Ta₃₈Ti₃₇Ni₂₅", "nominal_atomic_percent": {"Ni": 25.0, "Ta": 38.0, "Ti": 37.0}, "how_its_cells_were_made": "The learned potential PET-MAD-S 1.6 cooled 6 melts of about 100 atoms (starting temperature 2000 to 2500 K) at 16 to 19 K/ps, with its pressure corrected to DFT's, to 45% of their starting temperature, and then to 300 K in a few ps. VASP, in r²SCAN at one k-point, without spin, then relaxed each glass's atoms and volume at 0 K. So fast a quench leaves more disorder than a real glass has, and the composition may really crystallise or unmix.", "cell": "Number 5 of 6. One cell's values scatter about the glass's.", "atoms_in_the_cell": {"Ni": 25, "Ta": 38, "Ti": 37}, "structure": {"method": "A learned potential's quench, relaxed in r²SCAN by VASP.", "cubic_cell_side_angstrom": 11.673, "positions_angstrom": {"Ni": [[3.51, 6.43, 1.03], [6.83, 11.36, 3.99], [0.77, 2.49, 8.71], [4.9, 3.54, 9.44], [6.32, 8.49, 9.51], [5.55, 10.19, 5.72], [7.38, 1.62, 5.18], [5.17, 1.87, 11.21], [7.57, 5.46, 0.42], [2.98, 6.02, 7.12], [5.21, 5.39, 7.85], [2.73, 3.91, 8.22], [8.54, 7.55, 8.63], [5.53, 0.82, 6.52], [2.42, 6.32, 4.84], [7.56, 11.04, 6.67], [0.23, 9.12, 7.86], [4.38, 10.04, 3.75], [9.33, 7.48, 5.83], [8.9, 10.24, 11.41], [1.34, 9.5, 10.3], [4.43, 7.67, 8.16], [8.39, 3.74, 5.72], [10.27, 5.13, 5.55], [5.84, 8.06, 4.6]], "Ta": [[10.7, 8.64, 0.98], [10.63, 5.77, 0.78], [8.47, 1.62, 2.87], [10.4, 6.71, 3.6], [1.57, 7.19, 11.38], [3.51, 3.37, 5.75], [6.09, 5.97, 2.63], [2.86, 11.61, 2.64], [7.57, 0.74, 0.14], [6.26, 0.95, 9.24], [6.28, 3.78, 4.35], [3.82, 7.54, 3.23], [4.94, 10.49, 8.14], [0.94, 4.63, 6.58], [1.01, 10.41, 0.93], [11.34, 3.13, 11.12], [6.44, 3.07, 1.71], [5.88, 3.2, 7.1], [1.71, 9.3, 3.73], [10.66, 0.29, 7.69], [11.61, 0.34, 3.3], [7.98, 10.45, 9.0], [3.54, 5.75, 9.84], [9.36, 5.15, 9.94], [9.39, 1.45, 9.84], [3.68, 4.61, 3.14], [2.05, 10.77, 8.15], [1.85, 2.4, 3.7], [10.38, 0.61, 0.71], [1.19, 1.74, 6.42], [10.98, 3.06, 2.26], [3.54, 1.44, 8.23], [3.8, 2.29, 1.54], [10.8, 7.59, 9.99], [10.58, 9.42, 3.74], [2.65, 2.84, 10.55], [1.75, 4.43, 0.98], [3.38, 8.76, 6.2]], "Ti": [[3.63, 9.3, 1.1], [4.85, 1.49, 4.12], [10.5, 2.64, 5.08], [0.71, 4.84, 3.78], [6.51, 6.07, 9.72], [3.21, 11.6, 5.69], [8.24, 1.77, 7.35], [8.3, 7.84, 11.15], [7.89, 9.28, 4.66], [9.73, 9.36, 7.04], [0.55, 7.55, 5.67], [3.73, 8.82, 10.09], [5.56, 7.38, 0.26], [10.66, 6.32, 7.63], [9.43, 11.62, 5.13], [7.23, 3.34, 9.89], [8.35, 7.5, 2.22], [4.93, 4.57, 0.14], [10.38, 3.47, 7.9], [0.76, 0.63, 10.18], [1.17, 7.05, 2.34], [8.56, 10.49, 2.16], [6.59, 8.21, 7.1], [0.52, 10.64, 5.78], [7.63, 6.25, 4.9], [3.4, 11.66, 11.05], [8.76, 4.55, 3.01], [1.32, 1.49, 0.99], [8.0, 5.3, 7.48], [1.69, 7.41, 8.49], [8.85, 3.3, 0.5], [4.86, 6.02, 5.5], [5.62, 0.09, 1.88], [5.94, 10.16, 11.2], [6.15, 9.1, 2.27], [0.64, 5.08, 9.59], [10.73, 10.3, 9.93]]}}, "density": {"method": "The volume that VASP's r²SCAN gave after the learned potential's quench.", "known_error": "Against 31 measured amorphous metals it was 3% high on average, and its root-mean-square error in a change was 9%.", "g_per_cm3": 10.6}, "resistivity": {"method": "Calculated by the Kubo–Greenwood formula, in r²SCAN without spin, by our plane-wave PAW DFT code, at 500 eV on a shifted 3×3×3 mesh. The formula's delta function is broadened to a half-width of 0.1 eV at 1/e of its height. The conductivity is averaged over the axes. The structure is VASP's relaxed one, with no thermal motion, so the temperature enters only by the Fermi function. Spin–orbit coupling, localisation beyond the cell, and a real sample's impurities, voids and surfaces are left out.", "known_error": "It narrowly missed our bar on 93 measured amorphous metals with under 40% of Mn, Fe and Co. It was about 10% low on average, and the root-mean-square error of the logarithm was 26% (32% among films), against 53% for one constant. By a split made afterwards, the 71 that are based on transition metals give 21% against 28%, with 83% of clearly different pairs in the right order, where our bar is 85%. All ten that measure over 300 µΩ cm came out at 0.4 to 0.7 of that. Only one of the 93 held nitrogen, and none was a boride or phosphide of an early transition metal.", "at_300_k_microohm_cm": 169.0, "at_other_broadenings_microohm_cm": {"0.05 eV": 173.0, "0.2 eV": 161.0, "0.4 eV": 151.0}, "notes_on_the_results": {"cautions": ["Among the checked alloys that were calculated at 100 to 200 µΩ cm, one constant did as well as this method (22%), so a small difference from another such alloy may not be real."]}}, "density_of_states": {"method": "Our sums over the same levels, in r²SCAN without spin, by our plane-wave PAW DFT code, each broadened by exp(−x²/s²) with s = 0.15 eV, and counting both spins.", "known_error": "It wasn't checked against measurements. A measured Sommerfeld coefficient is larger than the bare one, by the electrons' coupling to vibrations and spins.", "at_the_fermi_level_per_ev_and_atom": 0.94}, "run_times": ["r²SCAN ground state and Kubo–Greenwood sums in our DFT code (100 atoms): 351 s on 16 vCPUs (AMD EPYC)."]}